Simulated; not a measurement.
{"formula": "Sr2Zn3Al4Sn", "space_group": "P-4m2", "property": "electric field gradients and quadrupole couplings", "method": {"name": "r²SCAN", "program": "dft", "known_error": "In our tests on 74 crystals, 83 quadrupole couplings of various elements lay typically 10% from the measured ones, and within 25% four times in five, though small ones can be far off."}, "notes": ["The gradients are for atoms at rest. Vzz is the tensor's principal value of largest size. A coupling is the size of eQVzz/h, for the isotope's tabulated quadrupole moment Q (Stone, IAEA, INDC(NDS)-0833, 2021). A site's number counts its element's sites in the structure's order.", "Spin–orbit coupling is left out, which can move the gradients at and beside Sn. In our tests it moved some heavy elements' by next to nothing, and Bi's in Bi₂Se₃ by over half."], "caution": "Some of these results are doubtful; see the notes after them.", "values": {"sites": {"Sr": {"Vzz_1e21_V_per_m2": 2.64, "asymmetry": 0.62, "isotope": "87Sr", "quadrupole_coupling_size_MHz": 19.5, "highest_NQR_line_MHz": 3.14}, "Zn1": {"Vzz_1e21_V_per_m2": -5.22, "asymmetry": 0.0, "isotope": "67Zn", "quadrupole_coupling_size_MHz": 15.4, "highest_NQR_line_MHz": 4.62}, "Zn2": {"Vzz_1e21_V_per_m2": -1.7, "asymmetry": 0.3, "isotope": "67Zn", "quadrupole_coupling_size_MHz": 5.0, "highest_NQR_line_MHz": 1.47}, "Al1": {"Vzz_1e21_V_per_m2": -1.68, "asymmetry": 0.0, "Vzz_axis": "along c", "isotope": "27Al", "quadrupole_coupling_size_MHz": 5.95, "highest_NQR_line_MHz": 1.79}, "Al2": {"Vzz_1e21_V_per_m2": -1.96, "asymmetry": 0.0, "Vzz_axis": "along c", "isotope": "27Al", "quadrupole_coupling_size_MHz": 6.94, "highest_NQR_line_MHz": 2.08}, "Al3": {"Vzz_1e21_V_per_m2": -1.69, "asymmetry": 0.58, "Vzz_axis": "along c (towards a neighbouring Zn)", "isotope": "27Al", "quadrupole_coupling_size_MHz": 5.99, "highest_NQR_line_MHz": 1.7}, "Sn": {"Vzz_1e21_V_per_m2": -10.4, "asymmetry": 0.0}}}, "structure": {"cell": {"a": 4.349, "c": 11.427}, "sites": [["Sr", "2g", 0, 0.5, 0.2583], ["Zn", "1a", 0, 0, 0], ["Zn", "2g", 0, 0.5, 0.6308], ["Al", "1c", 0.5, 0.5, 0.5], ["Al", "1d", 0, 0, 0.5], ["Al", "2g", 0, 0.5, 0.8533], ["Sn", "1b", 0.5, 0.5, 0]], "relaxed_in": "r²SCAN", "starting_structure": "a calculated one from the Alexandria database"}, "ground_state": {"method": "r²SCAN", "program": "dft", "energy_above_hull_meV_per_atom": 55, "magnetic_order": "none"}, "notes_on_the_results": {"notes": ["By Löwdin's projections, Al1's p orbital along the axis of Vzz holds 1.01 electrons, and the two across it 0.79 each on average; Al2's p orbital along the axis of Vzz holds 1.03 electrons, and the two across it 0.79 each on average; Al3's p orbital along the axis of Vzz holds 0.94 electrons, and the two across it 0.81 each on average. These counts move charge from anions to cations, so they compare only between sites with like neighbours, and to about 0.03 electron. In our tests such counts followed large changes of a gradient, but not always those of about 10%.", "At Sr, Zn1, Zn2 and Sn, a coarser mesh of k-points may change the gradient by up to a quarter, or by 0.04 × 10²¹ V/m² where it is small."]}, "run_times": {"this_property": ["r²SCAN single point with electric field gradients (10 atoms, 1,960 k-points): 20 s on 16 vCPUs (AMD EPYC).", "r²SCAN single point with electric field gradients (10 atoms, 864 k-points): 42 s on 4 vCPUs (AMD EPYC).", "r²SCAN single point (10 atoms, 384 k-points): 34 s on 4 vCPUs (AMD EPYC).", "Together these used 10 vCPU-minutes."]}}